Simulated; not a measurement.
{"formula": "YTiAs", "space_group": "I4/mmm", "property": "magnetic ground state among collinear orders", "method": {"name": "r²SCAN", "program": "dft", "known_error": "On metals with no moment on V to Ni or in an f shell in our tests, it told rightly whether a magnet has a net moment or is an antiferromagnet in 4 of 7, gave moments to 7 of 18 that have no magnetic order, and made weak magnets' moments several times too large. Its competing phases and elements may have used any of our builds. Put on one zero, their energies agreed within 0.13 meV per atom in nine of ten, but about one magnetic run in fifty ended in another state."}, "notes": ["The moments are spins alone, and a site's is that within a sphere whose radius is about 0.4 of its atom's shortest bond.", "r²SCAN can give a metal moments that are too large, or that the real one lacks, and can choose the wrong order."], "caution": "Some of these results are doubtful; see the notes after them.", "values": {"magnetic_order": "antiferromagnetic", "kind_of_order_is_decided_in_this_method": true, "net_moment_μB_per_formula_unit": 0.0, "site_moments_μB": {"Ti": [1.0, -1.0]}, "list_of_orders": [{"order": "the ground state's order (spins opposed in half of the Ti–Ti pairs at 2.84 Å, all of the bridged Ti–Ti pairs at 4.01 Å and all of the Ti–Ti pairs at 7.60 Å)", "energy_meV_per_magnetic_atom": -24}, {"order": "spins opposed in half of the Ti–Ti pairs at 2.84 Å, all of the bridged Ti–Ti pairs at 4.01 Å and half of the Ti–Ti pairs at 7.60 Å", "energy_meV_per_magnetic_atom": -20}, {"order": "spins opposed in half of the Ti–Ti pairs at 2.84 Å, none of the bridged Ti–Ti pairs at 4.01 Å and half of the Ti–Ti pairs at 7.60 Å", "energy_meV_per_magnetic_atom": -20}, {"order": "parallel spins", "energy_meV_per_magnetic_atom": 0}, {"order": "spins opposed in all of the Ti–Ti pairs at 2.84 Å, none of the bridged Ti–Ti pairs at 4.01 Å and none of the Ti–Ti pairs at 7.60 Å (0.2 μB on Ti)", "energy_meV_per_magnetic_atom": 42}]}, "structure": {"cell": {"a": 4.007, "c": 15.267}, "sites": [["Y", "4e", 0, 0, 0.1746], ["Ti", "4c", 0, 0.5, 0], ["As", "4e", 0, 0, 0.375]], "relaxed_in": "r²SCAN", "starting_structure": "a calculated one from the Alexandria database"}, "ground_state": {"method": "r²SCAN", "program": "dft", "energy_above_hull_meV_per_atom": 88}, "notes_on_the_results": {"notes": ["By their coarse meshes of k-points, the list's energies can be several meV off.", "Spins are opposed in half of the Ti–Ti pairs at 2.83 Å and in all at 4.01 Å.", "This is the lowest state found from 11 collinear starts. The list's distances and energies, per Ti, are from rougher runs with fewer k-points, on the structure relaxed from parallel spins. With the two compared states relaxed and with the full k-points, this state lies 28 meV per Ti below parallel spins. The list leaves out further states, from −20 up.", "In its magnetic order, a distortion strains the crystal by up to 0.3%, which is averaged out in the structure that is given."]}}